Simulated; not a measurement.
{"formula": "Sc2MgGa2", "space_group": "P4/mbm", "property": "orbital make-up of the electronic states", "method": {"name": "r²SCAN, with Löwdin's projections of the states", "program": "our DFT code", "known_error": "In our tests on 61 crystals, our DFT code and VASP agreed within 0.05 eV on a centre and 1 point on a share nine times in ten, but another choice of orbitals often changes a share by 10 to 60% of itself, and typically moves a centre by 0.1 eV, or by 0.3 for an early metal's d and 0.7 for a metal's p."}, "notes": ["Our DFT code projects the states on free atoms' orbitals, made orthogonal by Löwdin's method, and our own script averages over energy, so counts and shares are approximate.", "A shell's centre is the mean energy of the middle 80% of its filled states, over all its element's atoms, and its marks are the means around their 10% and 90% points. Its count includes its share of the bonds, so a formally empty shell has one too.", "Energies are from the Fermi level, and states are counted down to −17 eV. A shell may have gaps between its marks, so its centre is a mean and needn't be a level. Weight in a distant band can pull a mark far out, and the centre too.", "Densities of states are of both spins, and are converged to about 5%, except beside narrow peaks and in dips. Those at the Fermi level are averaged over about 0.1 eV, so beside a steep edge they take in its tail.", "The rest of the states lies in shells that aren't named, such as most elements' outer s, or in no orbital, as between the atoms. Most metals' empty p shells aren't projected on, so their neighbours' counts and shares take in part of that weight.", "The d shell of Sc is wide enough to take in part of the neighbours' states, so its weight in the filled states and at the Fermi level can be too high."], "values": {"filled_shells": {"Sc 3d": {"electrons_per_atom": 1.9, "centre_eV": -1.36, "lower_mark_eV": -4.8, "upper_mark_eV": -0.2}, "Ga 4s": {"electrons_per_atom": 1.3, "centre_eV": -6.44, "lower_mark_eV": -8.4, "upper_mark_eV": -3.0}, "Ga 4p": {"electrons_per_atom": 2.8, "centre_eV": -2.15, "lower_mark_eV": -5.4, "upper_mark_eV": -0.5}}, "states_at_the_fermi_level_per_eV_per_atom": 0.63, "mean_states_per_eV_per_atom_in_ranges_from_the_fermi_level": {"−1.5 to 0 eV": 0.7, "−0.3 to 0 eV": 0.64, "0 to 0.3 eV": 0.64, "0 to 1.5 eV": 0.65}, "shares_at_the_fermi_level_percent": {"Sc 3d": 64, "Ga 4p": 25, "Ga 4s": 1, "the rest": 9}, "states_at_the_fermi_level_per_eV_per_atom_of_its_element": {"Sc 3d": 1.02, "Ga 4s": 0.016, "Ga 4p": 0.4}}, "structure": {"cell": {"a": 7.171, "c": 3.865}, "sites": [["Sc", "4g", 0.1741, 0.6741, 0], ["Mg", "2b", 0, 0, 0.5], ["Ga", "4h", 0.3761, 0.8761, 0.5]], "relaxed_in": "r²SCAN", "starting_structure": "a measured one from the Crystallography Open Database"}, "ground_state": {"method": "r²SCAN", "program": "our DFT code", "energy_above_hull_meV_per_atom": 0, "magnetic_order": "none"}, "notes_on_the_results": {"notes": ["Within 1.5 eV of the Fermi level the density of states, per eV and atom and averaged over about 0.1 eV, is highest (1.27) at +1.35 eV. Within 1.5 eV of the Fermi level it is lowest (0.28) at +0.70 eV."]}, "run_times": {"this_property": ["Our DFT code, r²SCAN single point with density of states (10 atoms, 225 k-points, 1,377-point k-mesh for the density of states): 8 s on 16 vCPUs (AMD EPYC)."]}}